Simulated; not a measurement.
{"formula": "Ba3V2O8", "space_group": "R-3m", "property": "elastic stiffness", "method": {"name": "r²SCAN, from the stresses under strains of about 1% with the atoms relaxed, at 0 K", "program": "dft", "known_error": "In our tests of r²SCAN on semiconductors and insulators without moments, the bulk modulus was typically 6% from the measured one (167 crystals), and the shear modulus 4%, mostly too high (57)."}, "notes": ["The constants are the independent ones, in Voigt's notation, with x along a and y in the plane of a and b.", "The first three moduli are a polycrystal's, as Hill's means of Reuss's and Voigt's bounds, and they give the sound speeds and the Debye temperature. The hydrostatic bulk modulus is a single crystal's, in the limit of zero pressure. The minimum conductivity is Cahill's estimate of what vibrations alone would carry in the same solid fully disordered, at high temperature, and isn't the crystal's.", "An elastically stable crystal can still have unstable vibrations.", "The remaining notes are on the crystal's structure and ground state.", "In our tests on thirteen oxides of pentavalent V, the gap in r²SCAN was from 13% narrower than the measured one to 30% wider, and more often wider."], "values": {"bulk_modulus_GPa": 79.2, "shear_modulus_GPa": 35.1, "young_modulus_GPa": 91.7, "poisson_ratio": 0.31, "elastically_stable": true, "elastic_constants_GPa": {"C11": 113, "C12": 53.0, "C13": 56.4, "C33": 166, "C44": 37.0, "C14": -5.3}, "density_g_per_cm3": 5.16, "hydrostatic_bulk_modulus_GPa": 77.9, "bulk_modulus_bounds_GPa": [77.9, 80.5], "shear_modulus_bounds_GPa": [34.2, 36.0], "universal_anisotropy_index": 0.29, "bulk_over_shear_modulus": 2.26, "young_moduli_along_x_y_z_GPa": [80.8, 80.8, 127], "linear_compressibilities_along_x_y_z_per_TPa": [5.15, 5.15, 2.53], "longitudinal_sound_speed_km_per_s": 4.94, "transverse_sound_speed_km_per_s": 2.61, "mean_sound_speed_km_per_s": 2.92, "debye_temperature_K": 345, "minimum_lattice_thermal_conductivity_W_per_m_K": 0.89}, "measured": ["Measured: density 5.14 g/cm³.", "Measured: density 5.2 g/cm³ (Sr3(PO4)2 type, single crystal, X-ray density, X-ray diffraction).", "Measured: density 5.14 g/cm³ (hexagonal, 298 K)."], "structure": {"cell": {"a": 5.79, "c": 21.345}, "sites": [["Ba", "3a", 0, 0, 0], ["Ba", "6c", 0, 0, 0.2051], ["V", "6c", 0, 0, 0.4072], ["O", "6c", 0, 0, 0.3277], ["O", "18h", 0.161, 0.839, 0.5657]], "relaxed_in": "r²SCAN", "starting_structure": "a measured one from the Crystallography Open Database"}, "ground_state": {"method": "r²SCAN", "program": "dft", "energy_above_hull_meV_per_atom": 0, "magnetic_order": "none"}, "run_times": {"this_property": ["r²SCAN relaxation in a fixed cell for the elastic constants, 4 runs (13 atoms, 108 k-points): from 16 s to 38 s (both of those: 6 steps) on 16 vCPUs, summing to 93 s.", "r²SCAN relaxation in a fixed cell for the elastic constants (13 atoms, 108 k-points, 4 steps): 34 s on 4 vCPUs (Intel Xeon).", "Together these used 27 vCPU-minutes."]}}